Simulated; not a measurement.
{"formula": "USi3", "space_group": "Pm-3m", "property": "relaxed structure and ground state", "method": {"name": "rVV10", "program": "VASP 6.6.1", "in_general": "The crystal is relaxed with density functional theory in VASP, a plane-wave PAW code, using rVV10, a nonlocal van der Waals functional, with spin. DFT starts from a learned potential's guess (PET-MAD or PET-OMat) where that lies near the starting structure, and from the starting structure too where the guess goes far. A few collinear magnetic orders are tried wherever a moment survives, and the relaxation keeps the starting symmetry unless such an order lowers it. All this is at 0 K, for perfectly ordered crystals, without zero-point energy, spin–orbit coupling or a Hubbard U. VASP gives the energies, forces and stresses, and our own optimiser moves the atoms and the cell, with the stress corrected for the finite cutoff.", "caveats": ["Spin–orbit coupling, which is left out, splits the 5f bands of uranium, and DFT can miss strong correlation in them, so the real states at the Fermi level may be quite different."]}, "notes": ["Uranium has no stable isotope, so this crystal is radioactive."], "values": {"volume_Å3_per_atom": 16.72, "density_g_per_cm3": 8.0, "formation_energy_eV_per_atom": -0.292, "band_gap_eV": 0.0, "magnetic_order": "none"}, "structure": {"cell": {"a": 4.059}, "sites": [["U", "1a", 0, 0, 0], ["Si", "3c", 0, 0.5, 0.5]], "relaxed_in": "rVV10", "starting_structure": "a measured one from the Crystallography Open Database", "before_relaxation": {"space_group": "Pm-3m", "cell": {"a": 4.036}, "sites": [["U", "1a", 0, 0, 0], ["Si", "3c", 0, 0.5, 0.5]]}}, "measured": ["Measured at an unlisted temperature: a = 4.036 Å (Fiz.-Khim. Splavov Tugoplavkikh Soedin. Toriem Uranom, page 123, 1972; COD 1539619). The relaxed volume is 1.7% larger."], "notes_on_the_results": {"notes": ["Relaxed USi₃: space group Pm-3m, 4 atoms in the primitive cell, 16.72 Å³ per atom, 8.00 g/cm³", "Neighbours: U has 12 Si at 2.87 Å [cuboctahedron]. Si has 4 U at 2.87 Å and 8 Si at 2.87 Å [cuboctahedron].", "Formation energy: −0.292 eV per atom, from α-U (space group Cmcm) and Si (space group Fd-3m).", "Magnetism: no moments survive from a start with parallel spins.", "Band gap (rVV10): none, so it is a metal. The density of states at the Fermi level, averaged over about 0.1 eV, is 0.84 per eV per atom. Spin–orbit coupling, which is left out, splits the 5f bands of uranium, and DFT can miss strong correlation in them, so the real states at the Fermi level may be quite different."]}, "run_times": {"this_calculation": ["VASP, rVV10 single point (4 atoms, 5×5×5 k-mesh, spin-polarised, light settings): 18 s on 16 vCPUs (AMD EPYC).", "The learned potential PET-OMat, finite-difference Hessian to precondition DFT's relaxation, 2 runs (4 atoms): 6 to 7 s each on 4 vCPUs (Intel Xeon).", "VASP, rVV10 relaxation, 2 runs (4 atoms, 3 steps): 32 s (500 k-points) and 56 s (13×13×13 k-mesh) on 16 vCPUs (AMD EPYC).", "VASP, rVV10 single point with band energies (4 atoms, 686 k-points, bands at 78 k-points): 20 s on 16 vCPUs (Intel Xeon).", "Together these used 34 vCPU-minutes."]}}